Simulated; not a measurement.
{"formula": "Co24Ni5", "space_group": "I-43m", "property": "relaxed structure and formation energy", "method": {"name": "r²SCAN", "program": "dft", "known_error": "On magnetic metals in our tests, it missed measured formation enthalpies by 0.08 eV per atom and volumes by 2% on average. Its competing phases and elements may have used any of our builds. Put on one zero, their energies agreed within 0.13 meV per atom in nine of ten, but about one magnetic run in fifty ended in another state."}, "notes": ["A learned potential took the relaxation's first steps, and DFT finished it. No distortion of lower symmetry was looked for, except any that an order of spins or orbitals brings, so the crystal may be unstable against one.", "The hull is built from a list of measured and predicted phases of these elements, in the same method. Most of those were relaxed by a learned potential and then loosely by DFT, which in a few left the potential's cell as it was.", "In our tests the cohesive energies of 22 transition metals missed by 0.4 eV per atom on average, and a compound carries its elements' errors in proportion.", "The states at the Fermi level are averaged over about 0.1 eV.", "A label such as Co1 counts that element's sites, in the structure's order.", "The formation energy is relative to ferromagnetic fcc Co (lower in r²SCAN than its usual form) and ferromagnetic fcc Ni.", "Our list of phases has no other structure of this formula, so none was compared.", "r²SCAN puts the magnetic metals Cr, Fe and Co too low in energy beside many of their compounds, so one that has been made can seem unstable, most of all where that element is among its competing phases. In our tests, the formation energies of CoSb, Co₂P, Zr₂Co, HfCo₂, FeGe, FeSi and Cr₃Si lay about 0.1 to 0.2 eV per atom above measured ones, but those of Pt's alloys with Cr or Fe (CrPt₃, FePt, FePt₃ and Fe₃Pt) lay about as far below.", "r²SCAN can give a metal moments that are too large, or that the real one lacks, and can choose the wrong order."], "values": {"formation_energy_eV_per_atom": 0.059, "energy_above_hull_meV_per_atom": 74, "cohesive_energy_eV_per_atom": 4.65, "band_gap_eV": 0.0, "states_at_fermi_level_per_eV_per_atom": 0.97, "unenhanced_sommerfeld_coefficient_mJ_per_K2_per_mol_of_atoms": 2.29, "density_g_per_cm3": 9.0, "volume_Å3_per_atom": 10.86, "magnetic_order": "ferromagnetic", "kind_of_order_is_decided_in_this_method": true, "net_moment_μB_per_formula_unit": 46.9, "dimensions_of_bonding": 3, "is_polar": false, "nearest_neighbours_Å": {"Co–Co": 2.21, "Co–Ni": 2.47}, "neighbours": {"Co1": "8 Co at 2.21 to 2.57 Å and 4 Ni (2 at 2.59, 1 at 2.66 and 1 at 2.81 Å) [distorted icosahedron]", "Co2": "11 Co at 2.28 to 2.57 Å and 2 Ni at 2.47 and 2.86 Å", "Ni1": "12 Co at 2.66 Å and 4 Ni at 2.66 Å", "Ni2": "15 Co at 2.47 to 2.86 Å and 1 Ni at 2.66 Å"}, "lowest_mixture_of_other_formulas": [{"formula": "Co3Ni", "space_group": "P6_3/mmc", "share_of_atoms": 0.69, "formation_energy_eV_per_atom": -0.021, "structure_is_from": "the Materials Project"}, {"formula": "Co", "share_of_atoms": 0.31}], "energy_above_that_mixture_meV_per_atom": 74}, "structure": {"cell": {"a": 8.572}, "sites": [["Co", "24g", 0.0911, 0.0911, 0.2817], ["Co", "24g", 0.142, 0.142, 0.5377], ["Ni", "2a", 0, 0, 0], ["Ni", "8c", 0.3211, 0.3211, 0.3211]], "relaxed_in": "r²SCAN", "before_relaxation": {"source": "a calculated one from the Open Quantum Materials Database", "space_group": "I-43m", "cell": {"a": 8.571}, "sites": [["Co", "24g", 0.0915, 0.0915, 0.2829], ["Co", "24g", 0.1414, 0.1414, 0.5406], ["Ni", "2a", 0, 0, 0], ["Ni", "8c", 0.3234, 0.3234, 0.3234]]}}, "run_times": {"relaxation_and_ground_state": ["The learned potential PET-OMat, first guess at the structure, which DFT may not use (29 atoms): 9 s on 4 vCPUs (Intel Xeon).", "r²SCAN single point, 9 runs (spin-polarised): from 11 s (29 atoms, 3×3×3 k-mesh) to 2.2 min (29 atoms, 6×6×6 k-mesh, light settings) on 16 vCPUs (AMD EPYC), summing to 9.4 min.", "r²SCAN single point, 3 runs (light settings): from 37 s (29 atoms, 6×6×6 k-mesh) to 2.3 min (58 atoms, 108 k-points, spin-polarised) on 4 vCPUs, summing to 4.2 min.", "r²SCAN relaxation, 3 runs (spin-polarised): from 41 s (29 atoms, 5×5×5 k-mesh, 5 steps) to 6.5 min (29 atoms, 5×5×5 k-mesh, 11 steps) on 16 vCPUs (AMD EPYC), summing to 9.0 min.", "r²SCAN single point, 2 runs (29 atoms, 6×6×6 k-mesh, spin-polarised, light settings): 6.9 to 7.2 min each on 4 vCPUs (Intel Xeon Platinum 8488C).", "r²SCAN single point, 2 runs (spin-polarised, light settings): 7.7 min (29 atoms, 6×6×6 k-mesh) and 13 min (58 atoms, 108 k-points) on 32 vCPUs.", "r²SCAN single point, with its SCF unconverged, 2 runs (spin-polarised, light settings): 61 min (29 atoms, 6×6×6 k-mesh) and 97 min (58 atoms, 108 k-points) on 4 vCPUs.", "r²SCAN single point with band energies (29 atoms, 7×7×7 k-mesh, bands at 47 k-points, spin-polarised): 1.7 min on 16 vCPUs (Intel Xeon).", "Together these used 28 vCPU-hours."]}}